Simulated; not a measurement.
{"material": "amorphous Sn₄₉Zn₃₅In₁₆ oxide", "family": "amorphous oxide semiconductors", "design": {"base": "Sn", "second": "Zn", "second_percent": 35, "third": "In", "third_percent": 16, "fourth": null, "fourth_percent": 0}, "nominal_atomic_percent": {"In": 6.23, "O": 61.09, "Sn": 19.07, "Zn": 13.62}, "method": "One cell of this glass, which learned potentials quenched from the melt and DFT then relaxed. One cell's values scatter about the glass's. Springs kept the hot anions from pairing. So fast a quench leaves more disorder than a real glass has, and the composition may really crystallise or unmix. VASP then calculated the cells in r²SCAN+rVV10 at one k-point, without spin. A cell counts as relaxed if no force is over 0.15 eV/Å. A learned potential proposes how the ions follow a strain or a field, and directions in which it slides are pinned. That can leave one cell's modulus a fifth too high. The moduli are Voigt's averages, an upper bound. Neighbours are counted within 1.32 times the cation's usual distance to its three nearest anions, and their means are over the cations. The mean bond length averages each kind of bond's median. The formation energy is from the elements' crystals and molecules, whose runs had their own cutoff and k-meshes, with no correction. The electrons' responses are plain r²SCAN's. ε∞ is from our DFT code, by perturbation theory on a 3×3×3 mesh, with the cells as VASP had relaxed them. The ions' part of κ is VASP's, with Born charges from a finite field at one k-point. The spectrum is VASP's, of independent electrons on a 3×3×3 mesh, with the empty bands raised by HSE06's shift. Tauc's line is fitted where α is 30,000 to 200,000 per cm, and no gap is given where it ends well below the cells' lowest transitions. The index is at 633 nm, from our DFT code's ε∞, with that spectrum's dispersion.", "check_against_measurements": {"summary": "Against measurements on dense films and bulk glasses of oxides and oxynitrides, this method's mean error, and its root-mean-square error in a change, were: density 1% low and 5% (45 cases); Young's modulus 18% low and 21% (29 cases); index 1% high and 3% (34 cases); dielectric constant κ 3% low and 37% (76 cases); Tauc gap 13% low and 23% (31 cases, and 1 with no value). Over amorphous materials of all sorts, they were 1% high and 2% for 50 bond lengths, and 1% high and 13% for 53 coordination numbers. No formation energy or thermal conductivity was compared. Those cases had ε∞ from VASP's finite field at one k-point, so the index and κ with our DFT code's ε∞ haven't been compared with measurements.", "properties": {"density": {"bar": "met", "least_change_taken_as_resolved": "12%"}, "Young's modulus": {"bar": "missed, with an error in a change of 21% (23% among films), against a bar of 11% and 64% for predicting no change", "least_change_taken_as_resolved": "26%"}, "refractive index": {"bar": "missed, with an error in a change of 4.1% among films, against a bar of 3.5% and 19% for predicting no change", "least_change_taken_as_resolved": "7%"}, "dielectric constant κ": {"bar": "missed, with an error in a change of 37% (45% among films), against a bar of 15% and 90% for predicting no change", "least_change_taken_as_resolved": "57%"}, "mean bond length": {"bar": "missed, with an error in a change of 2.7% among films, against a bar of 2% and 22% for predicting no change", "least_change_taken_as_resolved": "4%"}, "mean coordination number": {"bar": "missed, with an error in a change of 13% (15% among films), against a bar of 10% and 69% for predicting no change", "least_change_taken_as_resolved": "17%"}}}, "atoms_in_the_cell": {"In": 6, "O": 61, "Sn": 19, "Zn": 14}, "density_g_per_cm3": 6.427, "youngs_modulus_gpa": 130.921, "mean_coordination": 5.41, "mean_bond_length_angstrom": 2.057, "formation_energy_ev_per_atom": -1.728, "static_dielectric_constant": 14.339, "refractive_index": 2.139, "bulk_modulus_gpa": 125.513, "shear_modulus_gpa": 49.361, "electronic_dielectric_constant": 4.322, "hse06_gap_between_levels_at_gamma_ev": 2.235, "failures": [], "structure_from_the_learned_potential": {"cubic_cell_side_angstrom": 10.784, "positions_angstrom": {"In": [[6.588, 10.651, 1.491], [8.587, 8.803, 4.469], [8.404, 4.092, 0.682], [10.376, 3.599, 8.176], [4.97, 8.657, 7.381], [1.949, 7.456, 1.317]], "O": [[3.656, 1.891, 6.745], [4.172, 7.394, 1.473], [1.301, 6.272, 10.583], [2.382, 4.068, 4.222], [6.343, 4.665, 8.422], [6.123, 9.718, 3.321], [3.058, 1.544, 10.47], [8.304, 6.955, 9.13], [1.745, 3.856, 1.564], [10.705, 8.669, 5.127], [9.551, 1.708, 7.888], [5.965, 0.965, 10.687], [6.033, 7.046, 6.696], [1.681, 6.677, 3.155], [2.831, 9.416, 4.162], [0.371, 10.781, 10.759], [8.434, 10.354, 0.504], [7.386, 5.917, 1.164], [9.116, 8.224, 2.594], [5.818, 2.302, 4.97], [4.432, 4.715, 6.28], [9.969, 5.721, 4.399], [6.487, 3.342, 1.111], [10.045, 5.382, 1.734], [7.916, 10.378, 5.584], [4.352, 7.314, 4.468], [4.324, 4.618, 0.183], [0.39, 7.22, 8.167], [9.794, 8.116, 0.091], [0.748, 2.374, 9.529], [9.472, 5.124, 7.03], [2.797, 8.791, 6.855], [7.289, 1.294, 2.958], [4.379, 2.257, 2.309], [1.716, 0.48, 7.868], [4.124, 10.009, 1.386], [8.137, 3.88, 3.223], [4.697, 2.672, 8.889], [9.654, 4.618, 9.842], [1.584, 1.153, 1.981], [5.376, 4.893, 3.293], [9.553, 9.698, 8.621], [6.406, 8.692, 0.339], [0.228, 2.953, 3.502], [1.604, 6.21, 5.945], [6.7, 1.621, 7.478], [9.923, 0.025, 3.147], [1.198, 3.222, 6.892], [6.886, 9.41, 8.385], [1.807, 0.952, 4.775], [2.651, 4.376, 8.772], [9.482, 2.36, 1.138], [1.18, 9.303, 1.973], [4.902, 10.236, 5.967], [4.424, 9.979, 8.986], [4.141, 7.207, 9.021], [7.258, 6.979, 4.084], [7.068, 4.665, 5.883], [8.657, 7.547, 6.425], [2.433, 8.839, 10.417], [9.267, 2.276, 5.178]], "Sn": [[4.414, 8.763, 3.097], [5.663, 5.922, 5.003], [4.517, 8.62, 10.484], [0.745, 4.939, 3.135], [8.551, 6.258, 2.757], [10.735, 0.481, 8.87], [10.048, 9.665, 1.439], [10.558, 6.883, 6.192], [2.324, 10.663, 0.638], [6.178, 3.059, 3.141], [5.527, 3.12, 6.927], [10.252, 6.52, 9.801], [9.228, 1.965, 3.103], [2.985, 10.77, 6.182], [2.64, 2.344, 8.477], [7.567, 5.971, 7.494], [2.512, 2.466, 3.094], [4.845, 2.593, 0.16], [8.058, 8.844, 9.933]], "Zn": [[0.92, 10.007, 3.936], [8.27, 1.329, 6.501], [5.449, 5.642, 1.442], [6.197, 0.351, 4.84], [0.57, 2.444, 0.715], [8.816, 4.232, 5.156], [4.525, 5.228, 8.954], [8.377, 9.361, 7.156], [2.2, 7.882, 8.525], [0.48, 2.268, 5.412], [2.356, 4.659, 10.675], [2.512, 4.525, 6.176], [5.877, 0.489, 8.797], [2.466, 7.625, 5.021]]}}, "structure_relaxed_by_dft": {"cubic_cell_side_angstrom": 10.77, "positions_angstrom": {"In": [[6.585, 10.643, 1.497], [8.516, 8.777, 4.452], [8.387, 4.083, 0.663], [10.374, 3.598, 8.168], [4.955, 8.637, 7.376], [1.954, 7.447, 1.314]], "O": [[3.651, 1.878, 6.731], [4.18, 7.385, 1.479], [1.318, 6.271, 10.553], [2.381, 4.074, 4.223], [6.345, 4.645, 8.414], [6.155, 9.679, 3.329], [3.06, 1.538, 10.454], [8.291, 6.94, 9.127], [1.754, 3.856, 1.568], [10.661, 8.677, 5.127], [9.524, 1.713, 7.91], [5.954, 0.95, 10.669], [6.019, 7.029, 6.691], [1.688, 6.679, 3.156], [2.838, 9.422, 4.16], [0.373, 10.762, 10.747], [8.425, 10.349, 0.5], [7.377, 5.909, 1.153], [9.109, 8.208, 2.592], [5.777, 2.3, 4.954], [4.421, 4.706, 6.263], [9.959, 5.721, 4.389], [6.487, 3.321, 1.1], [10.051, 5.384, 1.712], [7.915, 10.375, 5.57], [4.348, 7.307, 4.467], [4.326, 4.614, 0.179], [0.374, 7.216, 8.157], [9.788, 8.108, 0.098], [0.756, 2.371, 9.519], [9.465, 5.114, 7.019], [2.785, 8.773, 6.847], [7.28, 1.295, 2.961], [4.377, 2.251, 2.3], [1.706, 0.466, 7.85], [4.128, 10.003, 1.403], [8.126, 3.886, 3.212], [4.697, 2.66, 8.869], [9.636, 4.611, 9.82], [1.588, 1.157, 1.986], [5.359, 4.886, 3.283], [9.537, 9.686, 8.608], [6.404, 8.674, 0.344], [0.225, 2.963, 3.498], [1.588, 6.203, 5.936], [6.686, 1.612, 7.45], [9.909, 0.035, 3.135], [1.191, 3.21, 6.882], [6.869, 9.389, 8.378], [1.803, 0.95, 4.768], [2.652, 4.365, 8.744], [9.471, 2.362, 1.13], [1.182, 9.291, 1.978], [4.901, 10.212, 5.962], [4.405, 9.969, 8.976], [4.146, 7.195, 9.016], [7.234, 6.955, 4.063], [7.058, 4.647, 5.871], [8.623, 7.534, 6.413], [2.433, 8.833, 10.407], [9.258, 2.275, 5.172]], "Sn": [[4.422, 8.759, 3.104], [5.648, 5.907, 4.998], [4.516, 8.611, 10.473], [0.75, 4.942, 3.132], [8.546, 6.239, 2.745], [10.725, 0.476, 8.861], [10.037, 9.654, 1.441], [10.534, 6.891, 6.183], [2.326, 10.654, 0.647], [6.169, 3.058, 3.133], [5.518, 3.115, 6.911], [10.243, 6.511, 9.8], [9.218, 1.971, 3.096], [2.98, 10.746, 6.169], [2.636, 2.331, 8.461], [7.56, 5.959, 7.486], [2.516, 2.472, 3.095], [4.844, 2.59, 0.149], [8.05, 8.832, 9.921]], "Zn": [[0.904, 9.985, 3.935], [8.275, 1.324, 6.502], [5.431, 5.662, 1.441], [6.192, 0.358, 4.849], [0.572, 2.444, 0.713], [8.819, 4.229, 5.159], [4.525, 5.225, 8.943], [8.359, 9.354, 7.143], [2.18, 7.881, 8.525], [0.479, 2.257, 5.404], [2.36, 4.649, 10.655], [2.498, 4.527, 6.19], [5.877, 0.483, 8.775], [2.463, 7.609, 5.006]]}}, "run_times": ["r²SCAN response to a field in our DFT code, 4 runs (98 to 100 atoms): 27 to 29 s each on one H100."]}